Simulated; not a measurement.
{"formula": "TeO2", "space_group": "P4_12_12", "property": "orbital make-up of the electronic states", "method": {"name": "r²SCAN, with Löwdin's projections of the states", "program": "our DFT code", "known_error": "In our tests on 61 crystals, our DFT code and VASP agreed within 0.05 eV on a centre and 1 point on a share nine times in ten, but another choice of orbitals often changes a share by 10 to 60% of itself, and typically moves a centre by 0.1 eV, or by 0.3 for an early metal's d and 0.7 for a metal's p."}, "notes": ["Our DFT code projects the states on free atoms' orbitals, made orthogonal by Löwdin's method, and our own script averages over energy, so counts and shares are approximate.", "A shell's centre is the mean energy of the middle 80% of its filled states, over all its element's atoms, and its marks are the means around their 10% and 90% points. Its count includes its share of the bonds, so a formally empty shell has one too.", "What a shell has below the lowest energy that is counted, as in the 2s bands of N, O and F, is left out, so its count can be short.", "Energies are from the valence-band top, and states are counted down to −12 eV, or −17 for Te 5s. A shell may have gaps between its marks, so its centre is a mean and needn't be a level. Weight in a distant band can pull a mark far out, and the centre too.", "The shares of the highest filled and the lowest empty state are means over any states that are degenerate with them. Those within 0.3 eV can differ, since a flatter band nearby can outweigh that state.", "The rest of the states lies in shells that aren't named, such as most elements' outer s, or in no orbital, as between the atoms.", "These states are calculated without spin–orbit coupling, which would split Te 5p.", "The remaining notes are on the crystal's structure and ground state.", "The gap in r²SCAN is typically 20 to 30% too narrow, by our tests."], "structure": {"cell": {"a": 4.845, "c": 7.7}, "sites": [["Te", "4a", 0.0299, 0.0299, 0], ["O", "8b", 0.1392, 0.2618, 0.1841]], "relaxed_in": "r²SCAN", "starting_structure": "a measured one from the Crystallography Open Database"}, "values": {"filled_shells": {"Te 5s": {"electrons_per_atom": 1.4, "centre_eV": -8.04, "lower_mark_eV": -11.4, "upper_mark_eV": -0.7}, "Te 5p": {"electrons_per_atom": 1.8, "centre_eV": -4.44, "lower_mark_eV": -7.3, "upper_mark_eV": -1.0}, "O 2p": {"electrons_per_atom": 5.0, "centre_eV": -2.83, "lower_mark_eV": -7.0, "upper_mark_eV": -0.8}}, "shares_within_0.3_eV_of_the_valence_band_top_percent": {"O 2p": 68, "Te 5s": 15, "Te 5p": 14, "the rest": 3}, "shares_within_0.3_eV_of_the_conduction_band_bottom_percent": {"Te 5p": 71, "O 2p": 9, "Te 5s": 1, "the rest": 20}, "shares_of_the_highest_filled_state_percent": {"O 2p": 66, "Te 5s": 16, "Te 5p": 14, "the rest": 4}, "shares_of_the_lowest_empty_state_percent": {"Te 5p": 70, "O 2p": 8, "Te 5s": 1, "the rest": 21}}, "ground_state": {"method": "r²SCAN", "program": "our DFT code", "energy_above_hull_meV_per_atom": 0, "magnetic_order": "none"}, "run_times": {"this_property": ["Our DFT code, r²SCAN single point with density of states (12 atoms, 100 k-points, 1,152-point k-mesh for the density of states): 17 s on 16 vCPUs (AMD EPYC)."]}}